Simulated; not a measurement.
{"formula": "AgF", "space_group": "Fm-3m", "property": "relaxed structure and ground state", "method": {"name": "AM05", "program": "VASP 6.6.1", "in_general": "The crystal is relaxed with density functional theory in VASP, a plane-wave PAW code, using AM05, a GGA functional, with spin. DFT starts from a learned potential's guess (PET-MAD or PET-OMat) where that lies near the starting structure, and from the starting structure too where the guess goes far. A few collinear magnetic orders are tried wherever a moment survives, and the relaxation keeps the starting symmetry unless such an order lowers it. All this is at 0 K, for perfectly ordered crystals, without zero-point energy, spin–orbit coupling, a Hubbard U or long-range dispersion forces. VASP gives the energies, forces and stresses, and our own optimiser moves the atoms and the cell, with the stress corrected for the finite cutoff."}, "structure": {"cell": {"a": 4.924}, "sites": [["Ag", "4a", 0, 0, 0], ["F", "4b", 0.5, 0.5, 0.5]], "relaxed_in": "AM05", "starting_structure": "a measured one from the Crystallography Open Database", "before_relaxation": {"space_group": "Fm-3m", "cell": {"a": 4.92}, "sites": [["Ag", "4a", 0, 0, 0], ["F", "4b", 0.5, 0.5, 0.5]]}}, "values": {"volume_Å3_per_atom": 14.92, "density_g_per_cm3": 7.06, "band_gap_eV": 0.0, "magnetic_order": "none"}, "measured": ["Measured at an unlisted temperature: a = 4.920 Å (Wyckoff, Crystal Structures, volume 1, 1963; COD 9008598). The relaxed volume is 0.2% larger."], "notes_on_the_results": {"notes": ["Relaxed AgF: space group Fm-3m, 2 atoms in the primitive cell, 14.92 Å³ per atom, 7.06 g/cm³", "Neighbours: Ag has 6 F at 2.46 Å [AgF₆ octahedron]. F has 6 Ag at 2.46 Å. The shortest Ag–Ag distance is 3.48 Å.", "Elemental F couldn't be calculated in AM05, so there is no formation energy.", "Magnetism: no moments. No lower state came from starting with parallel or opposed spins.", "Band gap (AM05): none, as the valence and conduction bands overlap, by at least 0.55 eV. The density of states at the Fermi level, averaged over about 0.1 eV, is 0.25 per eV per atom."]}, "run_times": {"this_calculation": ["VASP, AM05 single point, 6 runs (light settings): from 8 s (2 atoms, 432 k-points) to 70 s (4 atoms, 216 k-points, spin-polarised) on 16 vCPUs, summing to 3.2 min.", "The learned potential PET-OMat, finite-difference Hessian to precondition DFT's relaxation, 2 runs (2 atoms): 9 to 10 s each on 4 vCPUs (AMD EPYC).", "VASP, AM05 relaxation, 2 runs (2 atoms, 3 steps): 32 s (12×12×12 k-mesh) and 34 s (15×15×15 k-mesh) on 16 vCPUs.", "VASP, AM05 single point with band energies (2 atoms, 11×11×11 k-mesh, bands at 531 k-points): 29 s on 16 vCPUs (AMD EPYC).", "Together these used 78 vCPU-minutes."]}}